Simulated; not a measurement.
{"formula": "Au14InSn", "space_group": "P4/mmm", "property": "electric field gradients and quadrupole couplings", "method": {"name": "r²SCAN", "program": "dft", "known_error": "In our tests on 74 crystals, 83 quadrupole couplings of various elements lay typically 10% from the measured ones, and within 25% four times in five, though small ones can be far off."}, "notes": ["Spin–orbit coupling is left out, which can move the gradients at and beside Au, In and Sn. In our tests it moved some heavy elements' by next to nothing, and Bi's in Bi₂Se₃ by over half."], "caution": "Some of these results are doubtful; see the notes after them.", "structure": {"cell": {"a": 5.967, "c": 8.131}, "sites": [["Au", "1a", 0, 0, 0], ["Au", "1c", 0.5, 0.5, 0], ["Au", "2e", 0, 0.5, 0.5], ["Au", "2f", 0, 0.5, 0], ["Au", "8r", 0.2487, 0.2487, 0.2464], ["In", "1b", 0, 0, 0.5], ["Sn", "1d", 0.5, 0.5, 0.5]], "relaxed_in": "r²SCAN", "starting_structure": "a calculated one from the Alexandria database"}, "values": {"sites": null}, "ground_state": {"method": "r²SCAN", "program": "dft", "energy_above_hull_meV_per_atom": 32, "magnetic_order": "none"}, "notes_on_the_results": {"notes": ["The gradients are for atoms at rest. Vzz is the tensor's principal value of largest size, in 10²¹ V/m², and η its asymmetry. C_Q is the size of eQVzz/h, for ¹⁹⁷Au, which has spin 3/2 and Q = +547 mb (Stone, IAEA, INDC(NDS)-0833, 2021). A site's number counts its element's sites in the structure's order. None is given as a value, since a gradient at Au didn't settle.", "The gradient at Au1 didn't settle, since its Vzz of about +1.24 changes by 0.95 on a coarser mesh of k-points.", "At Au2, Vzz = +3.56 along c and η = 0.01, so ¹⁹⁷Au has C_Q = 47.1 MHz and its NQR line at 23.5 MHz.", "At Au3, Vzz = −9.32 along c and η = 0.07, so ¹⁹⁷Au has C_Q = 123 MHz and its NQR line at 61.7 MHz. A coarser mesh of k-points changes it by 5%.", "At Au4, Vzz = +1.09 along c and η = 0.11, so ¹⁹⁷Au has C_Q = 14.4 MHz and its NQR line at 7.19 MHz. A coarser mesh of k-points changes it by 18%.", "At Au5, Vzz = −5.17 at right angles to c and η = 0.12, so ¹⁹⁷Au has C_Q = 68.4 MHz and its NQR line at 34.3 MHz. A coarser mesh of k-points changes it by 9%.", "By Löwdin's projections, Au2's d orbitals hold 9.78 electrons, and dxy + dx²−y² − (dxz + dyz)/2 − dz² is +0.01, with z along the axis of Vzz; Au3's d orbitals hold 9.73 electrons, and dxy + dx²−y² − (dxz + dyz)/2 − dz² is −0.04, with z along the axis of Vzz; Au5's d orbitals hold 9.75 electrons, and dxy + dx²−y² − (dxz + dyz)/2 − dz² is −0.02, with z along the axis of Vzz. These counts move charge from anions to cations, so they compare only between sites with like neighbours, and to about 0.03 electron. A positive imbalance makes Vzz more positive, but uneven p orbitals, which aren't counted, often outweigh it.", "Vzz at other sites: In −0.72, Sn −0.08. Vzz at In and Sn is unsure, since it changes much with the k-points.", "At another element's site that isn't called unsure, a coarser mesh of k-points may change the gradient by up to a quarter, or by 0.04 × 10²¹ V/m² where it is small.", "The remaining notes are on the crystal's structure and ground state.", "The crystal's relaxation moved far from the starting structure.", "The crystal's relaxation began in space group Amm2 with 16 atoms in the primitive cell, and ended within 0.03 Å of the higher symmetry of space group P4/mmm."]}, "run_times": {"this_property": ["r²SCAN single point with electric field gradients, 2 runs (16 atoms, 800 eV cutoff): 2.2 min (300 k-points) and 3.6 min (640 k-points) on 16 vCPUs (Intel Xeon).", "r²SCAN single point (16 atoms, 784 k-points): 2.4 min on 16 vCPUs (Intel Xeon).", "Together these used 2.2 vCPU-hours."]}}